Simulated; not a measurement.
{"formula": "NiPdZn2", "space_group": "P4/mmm", "property": "electric field gradients and quadrupole couplings", "method": {"name": "r²SCAN", "program": "our DFT code", "known_error": "In our tests on 74 crystals, 83 quadrupole couplings of various elements lay typically 10% from the measured ones, and within 25% four times in five, though small ones can be far off."}, "notes": ["The gradients are for atoms at rest. Vzz is the tensor's principal value of largest size. A coupling is the size of eQVzz/h, for the isotope's tabulated quadrupole moment Q (Stone, IAEA, INDC(NDS)-0833, 2021).", "The gradient at Pd is what is left of large parts that cancel. In our repeats of gradients over 0.3 × 10²¹ V/m² that passed our other checks, our DFT code's and VASP's sizes differed by over a quarter at 3 of 36 sites of Pd and 12 of 55 of Pt.", "The gradient at Ni is less sure than the known error says. In our repeats of gradients over 0.3 × 10²¹ V/m² that passed our other checks, our DFT code's and VASP's sizes differed by over a quarter at 17 of 48 sites of Ni and 12 of 44 of Ir, against 4% of all others."], "caution": "Some of these results are doubtful; see the notes after them.", "structure": {"cell": {"a": 2.819, "c": 6.42}, "sites": [["Ni", "1a", 0, 0, 0], ["Pd", "1b", 0, 0, 0.5], ["Zn", "2h", 0.5, 0.5, 0.2318]], "relaxed_in": "r²SCAN", "starting_structure": "a calculated one from the Alexandria database"}, "values": {"sites": {"Ni": {"Vzz_1e21_V_per_m2": -0.35, "asymmetry": 0.0, "isotope": "61Ni", "quadrupole_coupling_size_MHz": 1.36, "highest_NQR_line_MHz": 0.679}, "Pd": {"Vzz_1e21_V_per_m2": 5.17, "asymmetry": 0.0, "isotope": "105Pd", "quadrupole_coupling_size_MHz": 82.6, "highest_NQR_line_MHz": 24.8}, "Zn": {"Vzz_1e21_V_per_m2": -1.32, "asymmetry": 0.0, "Vzz_axis": "along c", "isotope": "67Zn", "quadrupole_coupling_size_MHz": 3.91, "highest_NQR_line_MHz": 1.17}}}, "ground_state": {"method": "r²SCAN", "program": "our DFT code", "energy_above_hull_meV_per_atom": 21, "magnetic_order": "none"}, "notes_on_the_results": {"notes": ["At Ni and Pd, a coarser mesh of k-points may change the gradient by up to a quarter, or by 0.04 × 10²¹ V/m² where it is small."]}, "run_times": {"this_property": ["Our DFT code, r²SCAN single point with electric field gradients (4 atoms, 18,816 k-points): 16 s on 16 vCPUs (AMD EPYC).", "Our DFT code, r²SCAN single point with electric field gradients (4 atoms, 7,744 k-points): 21 s on 4 vCPUs (AMD EPYC).", "Together these used 5.7 vCPU-minutes."]}}